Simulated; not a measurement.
{"formula": "Mn2FeO5", "space_group": "Cmcm", "property": "magnetic ground state among collinear orders", "method": {"name": "r²SCAN+U (U = 1.7 eV on Mn and 2.5 eV on Fe)", "program": "dft", "known_error": "On oxides and halides with a U in our tests, it told rightly whether a magnet has a net moment or is an antiferromagnet in 158 of 184, missed measured ordered moments by 0.3 μB on average, and gave an order to 10 of 11 that really have none. Its competing phases and elements may have used one too. Put on one zero, their energies agreed within 0.13 meV per atom in nine of ten, but about one magnetic run in fifty ended in another state."}, "notes": ["The moments are spins alone, and a site's is that within a sphere whose radius is about 0.4 of its atom's shortest bond.", "A label such as O1 counts that element's sites, in the structure's order.", "The polarisation is averaged over about 0.1 eV."], "caution": "Some of these results are doubtful; see the notes after them.", "structure": {"cell": {"a": 3.872, "b": 9.525, "c": 9.56}, "sites": [["Mn", "8f", 0, 0.1381, 0.0596], ["Fe", "4c", 0, 0.8005, 0.25], ["O", "4c", 0, 0.2247, 0.25], ["O", "8f", 0, 0.0518, 0.615], ["O", "8f", 0, 0.3149, 0.5587]], "relaxed_in": "r²SCAN+U (U = 1.7 eV on Mn and 2.5 eV on Fe)", "starting_structure": "a calculated one from the Open Quantum Materials Database"}, "values": {"magnetic_order": "ferrimagnetic", "kind_of_order_is_decided_in_this_method": true, "net_moment_μB_per_formula_unit": 2.0, "magnetisation_T": 0.26, "site_moments_μB": {"Mn": 3.02, "Fe": -3.87, "O1": -0.19, "O2": -0.14, "O3": -0.16}, "spin_polarisation_at_fermi_level_percent": 100, "whole_band_gap_of_the_insulating_spin_eV": 3.55, "list_of_orders": [{"order": "the ground state's order (spins opposed in none of the Mn–Mn pairs at 2.89 Å, all of the Fe–Mn pairs at 3.01 Å, all at 3.07 Å, none of the Mn–Mn pairs at 3.64 Å, all of the Fe–Mn pairs at 3.72 Å and none of the Mn–Mn pairs at 3.90 Å)", "energy_meV_per_magnetic_atom": -43}, {"order": "spins opposed in all of the Mn–Mn pairs at 2.89 Å, none of the Fe–Mn pairs at 3.01 Å, none at 3.07 Å, none of the Mn–Mn pairs at 3.64 Å, all of the Fe–Mn pairs at 3.72 Å and none of the Mn–Mn pairs at 3.90 Å", "energy_meV_per_magnetic_atom": -33}, {"order": "spins opposed in all of the Mn–Mn pairs at 2.89 Å, all of the Fe–Mn pairs at 3.01 Å, all at 3.07 Å, none of the Mn–Mn pairs at 3.64 Å, none of the Fe–Mn pairs at 3.72 Å and none of the Mn–Mn pairs at 3.90 Å", "energy_meV_per_magnetic_atom": -32}, {"order": "parallel spins", "energy_meV_per_magnetic_atom": 0}, {"order": "spins opposed in none of the Mn–Mn pairs at 2.89 Å, all of the Fe–Mn pairs at 3.01 Å, half at 3.07 Å, none of the Mn–Mn pairs at 3.64 Å, all of the Fe–Mn pairs at 3.72 Å and all of the Mn–Mn pairs at 3.90 Å", "energy_meV_per_magnetic_atom": 21}]}, "ground_state": {"method": "r²SCAN+U", "program": "dft", "energy_above_hull_meV_per_atom": 54}, "notes_on_the_results": {"notes": ["By their coarse meshes of k-points, the list's energies can be several meV off.", "Spins are parallel out to 2.87 Å, and opposed in all of the Fe–Mn pairs at 3.02 Å and in all at 3.07 Å. The pairs that O bridges at over 140° are Fe–O–Mn at 3.69 Å (154°), all opposed; and Mn–O–Mn at 3.87 Å (154°), all parallel.", "This is the lowest state found from 22 collinear starts. The list's distances and energies, per Mn or Fe atom, are from rougher runs with fewer k-points, on the structure relaxed from parallel spins. With the two compared states relaxed and with the full k-points, this state lies 48 meV per Mn or Fe atom below parallel spins. The list leaves out further states, from −24 up.", "The electrons with a U may settle in several states, and this is the lowest that a search found in this cell.", "It is a half-metal, with its gap in the minority spin.", "The crystal comes out as a metal with its U, which suits insulators: a U favours moments, and an order of charges or orbitals that would open a gap can be missed."]}}